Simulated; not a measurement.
{"formula": "YbV2O6", "space_group": "C2/m", "property": "a calculation that gave no result", "of": {"calculation": "a calculation of field gradients", "settings": {"element": "V", "spin_orbit": false}}, "method": {"name": "a calculation of field gradients, for the crystal as relaxed in r²SCAN+U (U = 1 eV on V)", "program": "dft"}, "notes": ["The remaining notes are on the crystal's structure and ground state.", "r²SCAN binds trivalent Yb too weakly, by about 0.6 eV for each Yb atom beyond its usual error, and divalent YbCl₂ by 0.4, in our tests against measurement. It also puts Yb's filled 4f levels too high, which narrows the gap of a compound of divalent Yb or closes it.", "r²SCAN+U can choose the wrong magnetic order, or give one to a crystal that really has none."], "caution": "The crystal's structure or ground state is in some doubt; see the notes after the results.", "structure": {"cell": {"a": 9.407, "b": 3.61, "c": 6.946, "beta": 115.1}, "sites": [["Yb", "2a", 0, 0, 0], ["V", "4i", 0.181, 0, 0.6264], ["O", "4i", 0.0259, 0, 0.6919], ["O", "4i", 0.2962, 0, 0.426], ["O", "4i", 0.3393, 0, 0.8762]], "relaxed_in": "r²SCAN+U (U = 1 eV on V)", "starting_structure": "a calculated one from the Alexandria database"}, "ground_state": {"method": "r²SCAN+U", "program": "dft", "energy_above_hull_meV_per_atom": 60, "magnetic_order": "antiferromagnetic"}, "notes_on_the_results": {"notes": ["The electrons settled in another state when they were calculated again.", "The remaining notes are on the crystal's structure and ground state.", "Another structure of this formula, one built by analogy with a form of CaV₂O₆, in space group C2/m too but 18% larger in volume, lies 5 meV per atom below the crystal.", "One structure of this formula that might lie lower, YbV₂O₆ (structure by analogy, space group Pnma, with 36 atoms in its primitive cell), went uncalculated, so the energy above the hull may be too low.", "The crystal comes out as a metal with its U, which suits insulators: a U favours moments, and an order of charges or orbitals that would open a gap can be missed."]}, "run_times": {"this_calculation": ["r²SCAN+U single point with electric field gradients, with its SCF unconverged, 2 runs (18 atoms, 840 k-points, spin-polarised): 12 to 20 min each on 16 vCPUs (Intel Xeon).", "r²SCAN+U single point with electric field gradients, 2 runs (18 atoms, 840 k-points, spin-polarised): 23 to 26 min each on 32 vCPUs (Intel Xeon).", "Together these used 34 vCPU-hours."]}}